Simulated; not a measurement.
{"formula": "BiRhO3", "space_group": "C2/m", "property": "orbital make-up of the electronic states", "method": {"name": "r²SCAN, with Löwdin's projections of the states", "program": "our DFT code", "known_error": "In our tests on 61 crystals, our DFT code and VASP agreed within 0.05 eV on a centre and 1 point on a share nine times in ten, but another choice of orbitals often changes a share by 10 to 60% of itself, and typically moves a centre by 0.1 eV, or by 0.3 for an early metal's d and 0.7 for a metal's p."}, "notes": ["Our DFT code projects the states on free atoms' orbitals, made orthogonal by Löwdin's method, and our own script averages over energy, so counts and shares are approximate.", "A shell's centre is the mean energy of the middle 80% of its filled states, over all its element's atoms, and its marks are the means around their 10% and 90% points. Its count includes its share of the bonds, so a formally empty shell has one too.", "What a shell has below the lowest energy that is counted, as in the 2s bands of N, O and F, is left out, so its count can be short.", "Energies are from the valence-band top, and states are counted down to −12 eV, or −17 for Bi 6s. A shell may have gaps between its marks, so its centre is a mean and needn't be a level. Weight in a distant band can pull a mark far out, and the centre too.", "The shares of the highest filled and the lowest empty state are means over any states that are degenerate with them. Those within 0.3 eV can differ, since a flatter band nearby can outweigh that state.", "The rest of the states lies in shells that aren't named, such as most elements' outer s, or in no orbital, as between the atoms. Most metals' empty p shells aren't projected on, so their neighbours' counts and shares take in part of that weight.", "These states are calculated without spin–orbit coupling, which would split Bi 6p."], "caution": "The crystal's structure or ground state is in some doubt; see the notes after the results.", "structure": {"cell": {"a": 10.125, "b": 4.041, "c": 6.602, "beta": 102.3}, "sites": [["Bi", "4i", 0.1123, 0, 0.3421], ["Rh", "4i", 0.3644, 0, 0.0849], ["O", "4i", 0.1583, 0, 0.9792], ["O", "4i", 0.3221, 0, 0.3766], ["O", "4i", 0.4259, 0, 0.8163]], "relaxed_in": "r²SCAN", "starting_structure": "a calculated one from the Alexandria database"}, "values": {"filled_shells": {"Bi 6s": {"electrons_per_atom": 1.7, "centre_eV": -9.73, "lower_mark_eV": -11.6, "upper_mark_eV": -2.9}, "Bi 6p": {"electrons_per_atom": 1.4, "centre_eV": -4.87, "lower_mark_eV": -7.2, "upper_mark_eV": -1.2}, "Rh 4d": {"electrons_per_atom": 7.3, "centre_eV": -2.72, "lower_mark_eV": -6.6, "upper_mark_eV": -0.8}, "O 2p": {"electrons_per_atom": 4.9, "centre_eV": -4.61, "lower_mark_eV": -7.1, "upper_mark_eV": -1.9}}, "shares_within_0.3_eV_of_the_valence_band_top_percent": {"Rh 4d": 51, "O 2p": 36, "Bi 6p": 6, "Bi 6s": 6, "the rest": 2}, "shares_within_0.3_eV_of_the_conduction_band_bottom_percent": {"Rh 4d": 59, "O 2p": 14, "Bi 6p": 13, "Bi 6s": 1, "the rest": 13}, "shares_of_the_highest_filled_state_percent": {"Rh 4d": 50, "O 2p": 38, "Bi 6s": 6, "Bi 6p": 5, "the rest": 2}, "shares_of_the_lowest_empty_state_percent": {"Rh 4d": 53, "Bi 6p": 20, "O 2p": 10, "Bi 6s": 1, "the rest": 15}}, "ground_state": {"method": "r²SCAN", "program": "our DFT code", "energy_above_hull_meV_per_atom": 42, "magnetic_order": "none"}, "notes_on_the_results": {"notes": ["The remaining notes are on the crystal's structure and ground state.", "Another structure of this formula, one built by analogy with a form of CaRhO₃, in space group Cmcm, lies 42 meV per atom below the crystal.", "Another structure of this formula, one from the Materials Project in space group Pnma, lies 17 meV per atom below the crystal.", "In r²SCAN, a gap as narrow as this crystal's is often half the real one, or less."]}, "run_times": {"this_property": ["Our DFT code, r²SCAN single point with density of states (10 atoms, 320 k-points, 2,025-point k-mesh for the density of states): 27 s on 16 vCPUs (Intel Xeon)."]}}